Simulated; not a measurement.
{"formula": "Cs3Cd2Cl7", "space_group": "I4/mmm", "property": "spin–orbit splittings at the band edges", "method": {"name": "r²SCAN with spin–orbit coupling", "program": "dft", "known_error": "In our tests on 11 semiconductors with no atom heavier than tellurium, r²SCAN's split-off energies were typically 5% under the measured ones (in Carrier and Wei, arXiv:cond-mat/0403409), while its gaps are usually too narrow, and its spin splittings have had only one test against measurement (Sakano et al., arXiv:1205.3005)."}, "notes": ["The bands, and so the gap, were made self-consistent with spin–orbit coupling, with no atom moved.", "The crystal has an inversion, which with time reversal keeps every level twofold, so no band's spins are split.", "Coordinates of k are in the reciprocal axes of the conventional cell.", "The remaining notes are on the crystal's structure and ground state.", "The gap of a halide in r²SCAN+rVV10 is typically 25 to 35% too narrow, by our tests."], "structure": {"cell": {"a": 5.228, "c": 27.181}, "sites": [["Cs", "2a", 0, 0, 0], ["Cs", "4e", 0, 0, 0.1815], ["Cd", "4e", 0, 0, 0.4027], ["Cl", "2b", 0, 0, 0.5], ["Cl", "4e", 0, 0, 0.3079], ["Cl", "8g", 0, 0.5, 0.0936]], "relaxed_in": "r²SCAN+rVV10", "starting_structure": "a calculated one, made by putting other elements into a structure from the Materials Project or the Crystallography Open Database and relaxing it with the learned potential PET-OMat"}, "values": {"r²SCAN_gap_without_the_coupling_eV": 3.18, "r²SCAN_gap_with_the_coupling_eV": 3.17, "valence_top_at": "zone-boundary point k = (0.5, 0.5, 0)", "conduction_bottom_at": "Γ", "valence_spin_splitting_meV": 0, "valence_spin_splitting_coefficient_α_eV_Å": 0, "conduction_spin_splitting_meV": 0, "conduction_spin_splitting_coefficient_α_eV_Å": 0}, "measured": ["Measured on Cs3Cd2Cl7 (Ruddlesden-Popper n=2, I4/mmm): optical gap 4.7 eV (nanostructure, diffuse reflectance UV-vis)."], "ground_state": {"method": "r²SCAN+rVV10", "program": "dft", "energy_above_hull_meV_per_atom": 0, "magnetic_order": "none"}, "notes_on_the_results": {"notes": ["Without the coupling, neither edge is a threefold level that lies clear of the other bands, so no split-off energy is given."]}, "run_times": {"this_property": ["r²SCAN single point, 2 runs (12 atoms): 9 s (25 k-points) and 12 s (100 k-points) on 4 vCPUs (Intel Xeon).", "r²SCAN single point with band energies, 2 runs (12 atoms, 25 k-points): 9 s (bands at 10 k-points) and 25 s (bands at 29 k-points) on 4 vCPUs (Intel Xeon).", "r²SCAN+SOC single point with band energies (12 atoms, 25 k-points, with a search for the band edges over many further k-points): 9 s on 16 vCPUs (AMD EPYC).", "Together these used 6.1 vCPU-minutes."]}}